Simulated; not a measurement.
{"formula": "Cd2SnBr6", "space_group": "C2/m", "property": "band gap", "method": {"name": "HSE06, without phonons or spin–orbit coupling, but for the values that name the coupling", "program": "dft", "known_error": "In our tests on 31 oxides and halides of Zn, Cd, Ga, In, Ge, Sn or Sb, HSE06's gap was nearly always narrower than the measured one, by 0.55 eV on average."}, "notes": ["HSE06's band edges were sought on its k-mesh, at points where the ground state's bands lie at or near their edges, and where its own levels pointed to a narrower gap. So a place that symmetry doesn't fix is usually taken from those bands, and is only rough.", "The change that spin–orbit coupling makes to the gap is from HSE06 made self-consistent with it.", "Coordinates of k are in the reciprocal axes of the conventional cell."], "values": {"band_gap_eV": 3.04, "gap_type": "indirect", "valence_top_at": "near k = (0.96, 0.15, −0.5)", "conduction_bottom_at": "Γ", "least_direct_gap_eV": 3.55, "least_direct_gap_at": "zone-boundary point k = (1, 0, −0.5)", "band_gap_with_spin_orbit_eV": 3.02, "least_direct_gap_with_spin_orbit_eV": 3.46}, "structure": {"cell": {"a": 17.166, "b": 4.064, "c": 8.002, "beta": 99.55}, "sites": [["Cd", "4i", 0.3306, 0, 0.6593], ["Sn", "2a", 0, 0, 0], ["Br", "4i", 0.1753, 0, 0.1023], ["Br", "4i", 0.1672, 0, 0.5808], ["Br", "4i", 0.495, 0, 0.7282]], "relaxed_in": "r²SCAN+rVV10", "starting_structure": "a calculated one from the Alexandria database"}, "ground_state": {"method": "r²SCAN+rVV10", "program": "dft", "energy_above_hull_meV_per_atom": 26, "band_gap_eV": 2.5, "band_gap_with_spin_orbit_eV": 2.49, "magnetic_order": "none"}, "run_times": {"this_property": ["HSE06 single point with band energies, 2 runs (9 atoms): 6 s (15 k-points, bands at 2 k-points) and 10 s (36 k-points, bands at 5 k-points) on 16 vCPUs (AMD EPYC).", "HSE06+SOC single point with band energies (9 atoms, 15 k-points, bands at 2 k-points): 45 s on 16 vCPUs (AMD EPYC).", "Together these used 16 vCPU-minutes."]}}